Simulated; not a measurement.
{"material": "amorphous GeS", "nominal_atomic_percent": {"Ge": 50.0, "S": 50.0}, "how_its_cells_were_made": "A learned potential (a NEP) cooled 6 melts of about 100 atoms (starting temperature 1200 K) at 0.7 K/ps, under 0.3 GPa, and another, PET-MAD, annealed them. VASP, in r²SCAN+rVV10 without spin, then relaxed each glass's atoms and volume at 0 K. The melts were cooled under a load, which was chosen to bring six trial glasses near their measured densities. So fast a quench leaves more disorder than a real glass has, and the composition may really crystallise or unmix.", "cell": "Number 4 of 6. One cell's values scatter about the glass's.", "atoms_in_the_cell": {"Ge": 50, "S": 50}, "structure": {"method": "A learned potential's quench, last relaxed in r²SCAN+rVV10 by our DFT code.", "cubic_cell_side_angstrom": 13.294, "positions_angstrom": {"Ge": [[1.19, 11.15, 7.66], [6.45, 5.12, 11.05], [11.16, 12.92, 0.34], [4.12, 12.01, 6.1], [10.06, 5.8, 4.28], [3.45, 11.51, 10.88], [6.1, 10.4, 8.2], [8.5, 10.18, 12.81], [10.73, 2.51, 4.64], [7.02, 1.86, 0.44], [2.14, 3.1, 6.46], [3.57, 3.15, 12.13], [6.13, 1.43, 9.93], [3.21, 5.69, 3.04], [9.4, 6.97, 9.04], [10.26, 12.49, 2.71], [6.52, 6.44, 6.43], [2.07, 0.85, 3.66], [11.83, 9.94, 3.92], [8.58, 6.81, 2.47], [2.25, 6.26, 8.85], [9.83, 0.41, 5.98], [12.25, 3.99, 10.31], [11.07, 8.84, 9.46], [7.57, 0.88, 3.41], [2.25, 8.02, 13.09], [10.95, 12.47, 11.07], [5.03, 9.66, 11.76], [5.08, 2.17, 5.06], [9.29, 0.66, 9.79], [7.13, 7.2, 9.89], [1.3, 11.3, 3.42], [5.54, 8.02, 1.43], [2.03, 6.74, 5.38], [10.09, 12.2, 7.99], [5.97, 6.01, 0.01], [8.84, 9.32, 5.82], [6.19, 3.58, 2.3], [13.01, 4.4, 3.38], [8.32, 3.55, 6.62], [9.93, 4.53, 9.51], [8.02, 3.18, 10.61], [1.18, 0.79, 10.79], [11.86, 6.7, 12.14], [0.81, 0.63, 0.09], [0.12, 10.25, 12.33], [12.45, 6.25, 7.48], [11.98, 10.52, 7.77], [9.54, 8.01, 0.48], [3.61, 0.04, 8.25]], "S": [[13.17, 11.85, 0.81], [3.36, 7.97, 1.99], [12.82, 7.68, 10.34], [4.17, 2.09, 7.3], [0.43, 4.54, 8.62], [2.43, 10.46, 12.84], [7.82, 1.37, 6.75], [1.04, 7.76, 7.3], [12.38, 1.79, 10.26], [7.76, 5.04, 1.22], [3.23, 5.28, 6.83], [5.31, 1.47, 12.21], [13.04, 2.32, 4.16], [7.19, 9.19, 11.04], [4.39, 4.52, 0.76], [4.09, 7.6, 11.73], [12.27, 12.14, 4.21], [1.31, 0.07, 7.6], [8.73, 12.27, 4.49], [13.2, 5.77, 5.21], [9.65, 6.45, 11.96], [6.76, 7.91, 3.27], [7.41, 12.81, 10.3], [8.89, 2.42, 12.56], [10.4, 3.72, 7.43], [7.4, 13.1, 1.32], [4.42, 4.44, 10.38], [11.83, 7.95, 0.66], [12.95, 4.76, 12.29], [13.2, 12.01, 10.58], [4.49, 13.27, 4.22], [2.25, 10.63, 5.63], [8.67, 10.36, 7.98], [11.06, 4.73, 2.42], [2.53, 1.17, 1.4], [2.97, 3.03, 4.17], [5.7, 7.89, 8.3], [5.78, 10.08, 0.62], [12.14, 1.62, 0.68], [9.78, 1.59, 2.75], [11.32, 9.1, 5.99], [8.84, 7.1, 6.79], [10.06, 9.87, 2.67], [10.4, 10.19, 11.22], [1.19, 5.26, 1.99], [2.69, 10.16, 9.04], [6.8, 4.55, 7.86], [8.1, 4.4, 4.58], [5.74, 10.47, 5.92], [0.41, 9.08, 3.28]]}}, "density": {"method": "The volume that VASP's r²SCAN+rVV10 gave after the learned potential's quench.", "known_error": "It was about 4% under the measured density in 32 chalcogenide glasses and films.", "g_per_cm3": 3.7}, "thermal_conductivity": {"method": "Calculated by the harmonic theory of Allen and Feldman, in r²SCAN+rVV10 without spin, by our plane-wave PAW DFT code. That relaxed the cell's atoms again at its volume, to 0.003 eV/Å, and found its force constants by perturbation theory, at 300 eV and Γ. They were interpolated to 4×4×4 wavevectors. The long-ranged forces of the Born charges are left out in this cell, and the levels there are smeared by 0.05 eV. A mode's diffusivity sums its couplings to the others by the heat flux, and we gave that sum's delta function a Gaussian's standard deviation of 0.57 meV, which is four spacings of the lower half of the modes. The modes have Bose–Einstein statistics, and the structure is frozen at every temperature. Anharmonicity, the long free paths of sound waves, any electrons' heat and a film's interfaces are left out.", "known_error": "It usually reads low, and it failed its check on changes. For about 35 chalcogenide glasses and films at room temperature, it gave a median of about 0.75 of the measured value, and 0.6 to 1.15 for eight in ten. Most bulk selenides read about 0.7, as did Ge₂Sb₂Te₅, the best-measured film, while one laboratory's films and two Te-rich glasses mostly read high. It followed the changes among bulk Ge–Ga–Se glasses, but among like tellurides it did worse than assuming none. Other temperatures are unchecked, and many such glasses soften or crystallise below 600 K.", "at_300_k_w_per_m_k": 0.221, "along_x_y_and_z_at_300_k_w_per_m_k": [0.209, 0.22, 0.234], "by_temperature_w_per_m_k": {"100 K": 0.18, "150 K": 0.201, "200 K": 0.212, "250 K": 0.218, "300 K": 0.221, "400 K": 0.224, "500 K": 0.226, "600 K": 0.227}, "notes_on_the_results": {"cautions": ["Its response to a field was very uneven, or off by over 10% by the program's estimate, so it was run again without the field."]}}, "run_times": ["r²SCAN+rVV10 relaxation, perturbation theory with a field and Allen–Feldman sums in our DFT code (100 atoms): 594 s on 16 vCPUs (AMD EPYC).", "r²SCAN+rVV10 relaxation, perturbation theory and Allen–Feldman sums in our DFT code (100 atoms): 563 s on 16 vCPUs (AMD EPYC)."]}